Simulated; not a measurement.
{"formula": "Ni5P2", "space_group": "P6_3cm", "property": "Bader charges", "method": {"name": "r²SCAN, with Bader's analysis of the density", "program": "our DFT code", "known_error": "In our tests on over 100 crystals, our DFT code's and VASP's mean charges of an element differed by 0.01 e in the median, and by about 0.3 e at most, in perchlorates, where our DFT code's match a calculation with all the electrons."}, "notes": ["Sites are numbered by element in the order of the structure's list, and are given only where an element's atoms differ by 0.05 e or more.", "A Bader charge is not an oxidation state: in a salt it's usually smaller, and in an alloy it also counts how the atoms share the space.", "Our own script averages the atoms' charges, and gives any maximum of the density on a bond between two like atoms of a non-metal or metalloid to those atoms.", "Electrons between the atoms, as in an electride, count as an atom's unless the density has a maximum there."], "values": {"mean_charges_e": {"Ni": 0.15, "P": -0.38}, "charges_of_unlike_sites_e": {"Ni1": 0.11, "Ni2": 0.17, "Ni3": 0.14, "Ni4": 0.11, "Ni5": 0.14, "Ni6": 0.22, "P1": -0.36, "P2": -0.34, "P3": -0.41}, "mean_basin_volumes_Å3": {"Ni": 9.8, "P": 12.6}}, "structure": {"cell": {"a": 6.515, "c": 12.131}, "sites": [["Ni", "2a", 0, 0, 0], ["Ni", "4b", "1/3", "2/3", 0.1385], ["Ni", "6c", 0.2332, 0, 0.1727], ["Ni", "6c", 0.3085, 0, 0.3804], ["Ni", "6c", 0.3826, 0, 0.7702], ["Ni", "6c", 0.383, 0, 0.9892], ["P", "2a", 0, 0, 0.3093], ["P", "4b", "1/3", "2/3", 0.3398], ["P", "6c", 0.3252, 0, 0.5734]], "relaxed_in": "r²SCAN", "starting_structure": "a calculated one from the Materials Project"}, "ground_state": {"method": "r²SCAN", "program": "our DFT code", "energy_above_hull_meV_per_atom": 17, "magnetic_order": "none"}, "run_times": {"this_property": ["Our DFT code, r²SCAN single point with Bader charges (42 atoms, 256 k-points): 4.1 min on 16 vCPUs (Intel Xeon)."]}}